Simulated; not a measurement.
{"formula": "Hf6RhZn5", "space_group": "Immm", "property": "optical response and colour of a metal", "method": {"name": "r²SCAN", "program": "dft", "known_error": "In our tests on 21 metals, its reflectance near 633 nm missed the measured one by 4 percentage points in the median, but by 19 to 28 in copper, TiN and AuAl₂, and in an earlier test by 38 in VN."}, "notes": ["The spectrum is that of independent particles, without local fields or spin–orbit coupling. The free electrons' damping isn't calculated, but taken as 0.1 eV. The transitions between bands are smeared by 0.1 eV, and their lifetimes, which would smooth peaks and dips, are left out.", "A reflectance is a flat surface's at normal incidence, and the colour is that of its mirror reflection in daylight. They and ε are means over polarisations. The film is free-standing and has that mean ε, and the sunlight is AM1.5G. The sphere is far smaller than the wavelength, and a value for a range is a mean over photon energy.", "The lowest plasmon is taken as the first energy at which ε₁ rises through zero with an ε₂ under 2, or under 5 if that zero is sharp. The strongest peak of energy loss can lie far higher. Over 8 eV ε₁ often grazes zero, so the plasmon can be many eV wide, and another zero could have counted. Its energy hasn't been tested against measurement."], "values": {"unscreened_plasma_energy_of_free_electrons_eV": 2.29, "least_unscreened_plasma_energy_over_polarisations_eV": 2.18, "polarisation_of_plasmon_and_onset": "along a", "lowest_plasmon_eV": 15.29, "interband_onset_eV": null, "reflectance_percent": {"450 nm": 53, "550 nm": 55, "633 nm": 54, "650 nm": 54}, "permittivity_at_633_nm": {"ε1": 1.9, "ε2": 22}, "interband_ε2": {"0.5 eV": 52, "0.75 eV": 46, "1 eV": 45, "1.25 eV": 35, "1.5 eV": 28, "2 eV": 22, "3 eV": 13, "5 eV": 9.7}, "colour_CIELAB": {"L*": 79, "a*": -1, "b*": 2, "C*": 2}, "sunlight_absorbed_by_an_opaque_piece_percent": 43, "daylight_through_a_10_nm_film_percent": 21, "width_of_hyperbolic_range_eV": 0.0, "absorption_of_a_small_sphere_in_water_um2_per_um3": {"400 to 700 nm": 15, "700 to 1350 nm": 4.5}, "mean_interband_ε2_from_800_to_2500_nm": 40}, "structure": {"cell": {"a": 4.63, "b": 6.536, "c": 13.959}, "sites": [["Hf", "4g", 0, 0.2479, 0], ["Hf", "8l", 0, 0.2511, 0.3342], ["Rh", "2b", 0, 0.5, 0.5], ["Zn", "2c", 0.5, 0.5, 0], ["Zn", "4i", 0, 0, 0.1696], ["Zn", "4j", 0.5, 0, 0.3327]], "relaxed_in": "r²SCAN", "starting_structure": "a calculated one from the Alexandria database"}, "ground_state": {"method": "r²SCAN", "program": "dft", "energy_above_hull_meV_per_atom": 48, "magnetic_order": "none"}, "notes_on_the_results": {"notes": ["The free electrons' plasma energy is 2.29 eV (2.5 along a, 2.2 along b and 2.2 along c). The plasmon is given for light polarised along a, where the crystal conducts best. That polarisation's ε₁ first rises through zero at 0.37 eV, but with an ε₂ of 63 that is too damped to count as a plasmon. The lowest zero that is sharp, or has little loss, is the plasmon at 15.29 eV.", "For light polarised along a, the ε₂ of the transitions between bands is already over 1 at 0.3 eV, the lowest energy that is looked at, so no onset is given. A clear window, in which it stays under 1 just above the plasmon, is looked for only where the plasmon lies under 5 eV.", "The absorption of a small sphere of it in water has no strong, clear peak between 0.5 and 5 eV, but rises to 52 μm² per μm³ by 5 eV. The sphere's plasmon needs ε₁ near −3.5 and a small ε₂.", "From 7.25 eV to 8 eV, the highest that is looked at, ε₁ is negative for one polarisation and positive for another, and that is the widest of several such stretches. But to count as hyperbolic it has to be larger in size than ε₂ in both, and no such range is 0.05 eV wide. Within that stretch it comes nearest at 7.92 eV, where ε is 0.32 + 6.0i along a, −0.47 + 6.6i along b and −0.41 + 6.4i along c."]}, "run_times": {"this_property": ["r²SCAN single point with independent-particle optics (12 atoms, 320 k-points, 160-point k-mesh for the optics, 216 bands, k·p interpolation between the k-points): 4.2 min on 4 vCPUs (Intel Xeon)."]}}